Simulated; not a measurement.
{"material": "amorphous B₅₉N₄₁ at 2.877 g/cm³", "family": "covalent amorphous films", "design": {"base": "B", "second": "N", "second_percent": 41, "third": null, "third_percent": 0, "fourth": null, "fourth_percent": 0, "packing": 85}, "nominal_atomic_percent": {"B": 59.0, "N": 41.0}, "method": "One cell of this glass, which learned potentials quenched from the melt and DFT then relaxed. One cell's values scatter about the glass's. Springs hindered gas molecules from forming while it was hot, and where there is Si they also hinder any O from bonding to C or H. The density is an input. So fast a quench leaves far more dangling bonds than a real film has, and the composition may really crystallise or unmix. VASP then calculated the cells in r²SCAN+rVV10 at one k-point, without spin. A cell counts as relaxed if no force is over 0.15 eV/Å. A learned potential proposes how the ions follow a strain or a field, and directions in which it slides are pinned. That can leave one cell's modulus a fifth too high. The moduli are Voigt's averages, an upper bound. Neighbours are counted within 0.4 Å of the sum of their covalent radii but not across four-membered rings, and their means are over the atoms other than hydrogen. The mean bond length averages each kind of bond's median, and leaves out bonds to hydrogen. The formation energy is from the elements' crystals and molecules, whose runs had their own cutoff and k-meshes, with no correction. The electrons' responses are plain r²SCAN's. The spectrum is of independent electrons on a finer mesh, with the empty bands raised by HSE06's shift. The index is at 633 nm, from ε∞ in a finite field, with that spectrum's dispersion. A defect's absorption can pull a cell's index below √ε∞.", "check_against_measurements": {"summary": "Against measurements on deposited films, at their measured densities, this method's mean error, and its root-mean-square error in a change, were: Young's modulus 15% high and 31% (9 cases, and 4 with no value); index 31% high and 76% (10 cases, and 7 with no value); dielectric constant κ 4% low and 23% (13 cases, and 1 with no value). Over amorphous materials of all sorts, they were 1% high and 2% for 50 bond lengths, and 1% high and 13% for 53 coordination numbers. The index did no better than predicting no change. No formation energy or thermal conductivity was compared.", "properties": {"Young's modulus": {"bar": "missed, with an error in a change of 31%, against a bar of 22% and 143% for predicting no change", "least_change_taken_as_resolved": "37%"}, "dielectric constant κ": {"bar": "missed, with an error in a change of 23%, against a bar of 15% and 40% for predicting no change", "least_change_taken_as_resolved": "27%"}, "mean bond length": {"bar": "missed, with an error in a change of 2.7% among films, against a bar of 2% and 22% for predicting no change", "least_change_taken_as_resolved": "4%"}, "mean coordination number": {"bar": "missed, with an error in a change of 13% (15% among films), against a bar of 10% and 69% for predicting no change", "least_change_taken_as_resolved": "17%"}}, "failed": {"refractive index": "an error in a change of 76%, against a bar of 3.5% and 18% for predicting no change"}}, "atoms_in_the_cell": {"B": 59, "N": 41}, "density_g_per_cm3": 2.877, "youngs_modulus_gpa": 445.954, "mean_coordination": 3.76, "mean_bond_length_angstrom": 1.563, "formation_energy_ev_per_atom": -0.686, "pressure_gpa": 8.199, "refractive_index": 2.631, "bulk_modulus_gpa": 264.509, "shear_modulus_gpa": 182.917, "electronic_dielectric_constant": 6.321, "hse06_gap_between_levels_at_gamma_ev": 1.793, "failures": [], "structure_from_the_learned_potential": {"cubic_cell_side_angstrom": 8.877, "positions_angstrom": {"B": [[7.807, 3.299, 6.154], [1.844, 8.081, 4.96], [0.11, 0.229, 2.461], [8.732, 6.86, 8.81], [2.267, 3.697, 8.71], [1.546, 3.084, 3.872], [3.904, 8.146, 7.692], [6.898, 0.149, 2.294], [7.815, 1.017, 0.118], [2.724, 4.033, 2.166], [7.698, 1.713, 4.16], [7.07, 7.228, 8.511], [5.801, 2.067, 7.514], [1.064, 3.75, 2.396], [5.583, 6.961, 6.078], [8.348, 0.733, 6.333], [0.884, 7.408, 6.278], [0.871, 4.926, 1.197], [3.598, 5.045, 3.134], [2.785, 0.59, 7.427], [7.849, 6.384, 2.5], [6.261, 6.209, 7.324], [0.952, 7.566, 3.446], [7.629, 3.427, 8.561], [1.48, 1.221, 2.424], [7.655, 5.721, 8.077], [6.643, 2.548, 1.96], [5.118, 0.533, 5.676], [2.183, 1.174, 0.139], [4.7, 7.76, 3.949], [2.274, 6.561, 8.561], [1.985, 0.8, 4.901], [0.526, 2.36, 7.805], [1.338, 6.944, 1.975], [5.287, 0.923, 0.556], [4.393, 5.339, 4.657], [2.191, 2.79, 6.236], [1.214, 0.066, 8.063], [8.536, 5.624, 5.024], [0.383, 5.067, 7.493], [4.087, 4.142, 7.009], [4.794, 2.892, 5.232], [3.529, 1.947, 8.019], [6.243, 4.583, 7.835], [5.634, 7.458, 0.826], [4.727, 5.964, 8.38], [6.241, 4.968, 1.505], [6.412, 8.45, 7.617], [2.627, 7.135, 3.918], [4.614, 3.757, 2.994], [4.589, 3.503, 0.534], [7.172, 7.596, 1.435], [5.042, 1.324, 3.336], [3.805, 6.28, 1.982], [3.326, 8.347, 1.53], [7.348, 4.159, 3.681], [1.843, 5.09, 5.238], [0.434, 2.614, 1.323], [8.264, 8.089, 4.464]], "N": [[5.514, 3.649, 1.727], [5.083, 6.65, 4.789], [7.778, 4.436, 5.053], [1.032, 7.474, 8.015], [2.554, 0.746, 1.496], [7.041, 5.191, 2.709], [7.974, 1.893, 5.554], [6.704, 3.224, 7.322], [2.977, 3.278, 7.386], [0.19, 6.235, 1.362], [5.08, 6.105, 1.089], [4.797, 4.467, 8.211], [5.036, 0.239, 4.282], [8.039, 0.045, 1.273], [4.756, 2.153, 8.725], [7.134, 4.717, 0.221], [1.501, 5.026, 8.639], [2.219, 1.384, 6.2], [8.432, 8.267, 5.882], [5.835, 1.198, 2.009], [8.491, 6.715, 3.903], [7.283, 2.768, 3.298], [2.544, 6.979, 1.141], [0.769, 5.801, 6.078], [1.773, 1.677, 3.793], [3.555, 6.706, 7.808], [5.3, 8.318, 6.644], [6.479, 0.855, 8.288], [1.349, 2.47, 0.083], [8.837, 3.583, 7.319], [4.557, 8.486, 0.498], [1.804, 3.654, 5.187], [4.583, 4.251, 5.668], [7.774, 0.329, 3.576], [8.874, 0.975, 7.733], [2.827, 5.698, 4.358], [3.221, 3.691, 0.928], [3.757, 7.568, 2.863], [7.828, 2.412, 0.793], [5.126, 1.843, 6.169], [4.679, 2.595, 3.834]]}}, "structure_relaxed_by_dft": {"cubic_cell_side_angstrom": 8.877, "positions_angstrom": {"B": [[7.805, 3.285, 6.147], [1.831, 8.092, 4.961], [0.112, 0.183, 2.454], [8.756, 6.869, 8.805], [2.289, 3.687, 8.673], [1.477, 3.11, 3.892], [3.914, 8.135, 7.691], [6.876, 0.122, 2.303], [7.826, 0.988, 0.127], [2.726, 4.1, 2.114], [7.691, 1.684, 4.16], [7.094, 7.22, 8.487], [5.839, 2.069, 7.593], [1.064, 3.75, 2.385], [5.607, 6.957, 6.087], [8.324, 0.706, 6.344], [0.855, 7.397, 6.238], [0.879, 4.931, 1.16], [3.589, 5.04, 3.15], [2.746, 0.621, 7.435], [7.844, 6.381, 2.489], [6.293, 6.189, 7.31], [0.965, 7.588, 3.472], [7.626, 3.408, 8.565], [1.443, 1.243, 2.425], [7.661, 5.706, 8.076], [6.65, 2.536, 1.977], [5.036, 0.524, 5.74], [2.249, 1.243, 0.135], [4.714, 7.787, 3.977], [2.289, 6.538, 8.57], [1.914, 0.818, 4.906], [0.55, 2.337, 7.757], [1.364, 6.974, 2.0], [5.277, 0.914, 0.567], [4.397, 5.374, 4.674], [2.19, 2.839, 6.207], [1.222, 0.005, 7.967], [8.519, 5.623, 5.02], [0.389, 5.043, 7.475], [4.076, 4.237, 7.027], [4.716, 2.924, 5.278], [3.766, 1.971, 7.67], [6.219, 4.57, 7.849], [5.625, 7.452, 0.848], [4.758, 5.954, 8.404], [6.257, 4.944, 1.517], [6.441, 8.448, 7.641], [2.639, 7.176, 3.922], [4.612, 3.75, 3.001], [4.583, 3.482, 0.536], [7.156, 7.577, 1.47], [5.083, 1.346, 3.392], [3.823, 6.278, 2.005], [3.336, 8.32, 1.49], [7.373, 4.14, 3.673], [1.855, 5.122, 5.222], [0.445, 2.625, 1.287], [8.237, 8.07, 4.474]], "N": [[5.511, 3.631, 1.739], [5.11, 6.669, 4.788], [7.779, 4.424, 5.053], [1.053, 7.455, 8.043], [2.494, 0.726, 1.419], [7.066, 5.164, 2.71], [7.926, 1.861, 5.565], [6.704, 3.218, 7.325], [2.994, 3.32, 7.346], [0.236, 6.233, 1.38], [5.079, 6.103, 1.105], [4.808, 4.456, 8.237], [5.058, 0.27, 4.343], [8.033, 0.018, 1.278], [4.769, 2.151, 8.733], [7.15, 4.7, 0.222], [1.506, 5.007, 8.611], [2.106, 1.429, 6.217], [8.379, 8.234, 5.91], [5.833, 1.189, 2.035], [8.485, 6.707, 3.901], [7.295, 2.746, 3.299], [2.56, 6.983, 1.143], [0.76, 5.814, 6.069], [1.75, 1.71, 3.794], [3.562, 6.671, 7.793], [5.275, 8.31, 6.682], [6.492, 0.849, 8.308], [1.368, 2.467, 0.041], [8.867, 3.559, 7.269], [4.549, 8.475, 0.477], [1.794, 3.692, 5.174], [4.573, 4.286, 5.681], [7.766, 0.305, 3.579], [0.006, 0.949, 7.743], [2.828, 5.725, 4.344], [3.221, 3.689, 0.912], [3.788, 7.602, 2.866], [7.852, 2.397, 0.786], [4.883, 1.842, 6.319], [4.703, 2.616, 3.888]]}}, "run_times": ["melt and quenches on learned NEPs in LAMMPS, and an anneal on PET-MAD-S 1.6, 6 runs (100 atoms): 5,444 to 7,251 s each on 4 vCPUs (AMD EPYC).", "r²SCAN+rVV10 relaxation in VASP, 5 runs (100 atoms): 469 to 583 s each on 16 vCPUs (AMD EPYC).", "r²SCAN response to a field in VASP, 3 runs (100 atoms): 608 to 1,284 s each on 16 vCPUs (AMD EPYC).", "r²SCAN+rVV10 force constants in VASP, 2 runs (100 atoms): 398 to 745 s each on 16 vCPUs (AMD EPYC, Intel Xeon).", "r²SCAN+rVV10 elastic constants in VASP, 4 runs (100 atoms): 692 to 1,624 s each on 16 vCPUs (AMD EPYC).", "HSE06 levels in VASP, 3 runs (100 atoms): 52 to 67 s each on 16 vCPUs (AMD EPYC).", "r²SCAN optical spectrum in VASP, 3 runs (100 atoms): 177 to 328 s each on 16 vCPUs (AMD EPYC).", "r²SCAN+rVV10 force constants in VASP, with no result: 412 s on 16 vCPUs (AMD EPYC).", "r²SCAN+rVV10 elastic constants in VASP, with no result: 381 s on 16 vCPUs (AMD EPYC)."]}